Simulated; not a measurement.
{"formula": "Pt5Cu6Ag", "space_group": "Cmmm", "property": "Bader charges", "method": {"name": "r²SCAN, with Bader's analysis of the density", "program": "our DFT code", "known_error": "In our tests on over 100 crystals, our DFT code's and VASP's mean charges of an element differed by 0.01 e in the median, and by about 0.3 e at most, in perchlorates, where our DFT code's match a calculation with all the electrons."}, "notes": ["Sites are numbered by element in the order of the structure's list, and are given only where an element's atoms differ by 0.05 e or more.", "A Bader charge is not an oxidation state: in a salt it's usually smaller, and in an alloy it also counts how the atoms share the space.", "Our own script averages the atoms' charges, and gives any maximum of the density on a bond between two like atoms of a non-metal or metalloid to those atoms.", "Electrons between the atoms, as in an electride, count as an atom's unless the density has a maximum there.", "The values leave out spin–orbit coupling."], "values": {"mean_charges_e": {"Pt": -0.46, "Cu": 0.37, "Ag": 0.06}, "charges_of_unlike_sites_e": {"Pt1": -0.44, "Pt2": -0.42, "Pt3": -0.5}, "mean_basin_volumes_Å3": {"Pt": 17.3, "Cu": 10.3, "Ag": 14.7}}, "structure": {"cell": {"a": 3.939, "b": 11.805, "c": 7.009}, "sites": [["Pt", "2a", 0, 0, 0], ["Pt", "4i", 0, 0.3343, 0], ["Pt", "4j", 0, 0.3326, 0.5], ["Cu", "4l", 0, 0.5, 0.2486], ["Cu", "8n", 0, 0.1682, 0.2483], ["Ag", "2d", 0, 0, 0.5]], "relaxed_in": "r²SCAN", "starting_structure": "a calculated one from the Alexandria database"}, "ground_state": {"method": "r²SCAN", "program": "our DFT code", "energy_above_hull_meV_per_atom": 39, "magnetic_order": "none"}, "run_times": {"this_property": ["Our DFT code, r²SCAN single point with Bader charges (12 atoms, 540 k-points): 2.0 min on 4 vCPUs (Intel Xeon)."]}}